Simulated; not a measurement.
{"formula": "K3Mg2H7", "space_group": "I4/mmm", "property": "elastic stiffness", "method": {"name": "r²SCAN, from the stresses under strains of about 1% with the atoms relaxed, at 0 K", "program": "dft", "known_error": "In our tests of r²SCAN on semiconductors and insulators without moments, the bulk modulus was typically 6% from the measured one (167 crystals), and the shear modulus 4%, mostly too high (57)."}, "notes": ["The constants are the independent ones, in Voigt's notation, with x along a and y in the plane of a and b.", "The first three moduli are a polycrystal's, as Hill's means of Reuss's and Voigt's bounds, and they give the sound speeds and the Debye temperature. The hydrostatic bulk modulus is a single crystal's, in the limit of zero pressure. The minimum conductivity is Cahill's estimate of what vibrations alone would carry in the same solid fully disordered, at high temperature, and isn't the crystal's.", "An elastically stable crystal can still have unstable vibrations.", "The remaining notes are on the crystal's structure and ground state.", "The gap in r²SCAN is typically 20 to 30% too narrow, by our tests."], "structure": {"cell": {"a": 4.003, "c": 21.491}, "sites": [["K", "2a", 0, 0, 0], ["K", "4e", 0, 0, 0.1833], ["Mg", "4e", 0, 0, 0.4068], ["H", "2b", 0, 0, 0.5], ["H", "4e", 0, 0, 0.314], ["H", "8g", 0, 0.5, 0.0927]], "relaxed_in": "r²SCAN", "starting_structure": "a calculated one, made by putting other elements into a structure from the Materials Project or the Crystallography Open Database and relaxing it with the learned potential PET-OMat"}, "values": {"bulk_modulus_GPa": 28.4, "shear_modulus_GPa": 22.7, "young_modulus_GPa": 53.8, "poisson_ratio": 0.18, "elastically_stable": true, "elastic_constants_GPa": {"C11": 58.9, "C12": 15.9, "C13": 13.9, "C33": 51.4, "C44": 19.8, "C66": 34.8}, "density_g_per_cm3": 1.67, "hydrostatic_bulk_modulus_GPa": 28.3, "bulk_modulus_bounds_GPa": [28.3, 28.5], "shear_modulus_bounds_GPa": [22.1, 23.2], "universal_anisotropy_index": 0.26, "bulk_over_shear_modulus": 1.25, "young_moduli_along_x_y_z_GPa": [52.5, 52.5, 46.2], "linear_compressibilities_along_x_y_z_per_TPa": [10.8, 10.8, 13.6], "longitudinal_sound_speed_km_per_s": 5.93, "transverse_sound_speed_km_per_s": 3.69, "mean_sound_speed_km_per_s": 4.07, "debye_temperature_K": 498, "minimum_lattice_thermal_conductivity_W_per_m_K": 1.3}, "ground_state": {"method": "r²SCAN", "program": "dft", "energy_above_hull_meV_per_atom": 0, "magnetic_order": "none"}, "run_times": {"this_property": ["r²SCAN relaxation in a fixed cell for the elastic constants, 5 runs (12 atoms, 100 k-points): from 8 s to 15 s (both of those: 4 steps) on 4 vCPUs, summing to 57 s."]}}